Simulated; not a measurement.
{"formula": "EuTiO3", "space_group": "Pm-3m", "property": "the elastic constants, and the bulk, shear and Young's moduli", "method": {"name": "small strains, starting from the crystal as relaxed in optB88-vdW", "program": "VASP 6.6.1", "run_in": "optB88-vdW", "as_run": ["VASP strained the relaxed crystal, in optB88-vdW."], "in_general": "The cell is strained slightly along each independent direction, its atoms are relaxed, and the elastic constants are read from the stresses, in the ground state's own method and magnetic order. The moduli are Hill's means for a dense polycrystal at 0 K. They say how a perfect crystal gives at first, and nothing of when it yields or breaks. Our DFT code, VASP or ABINIT gives the forces and stresses, and our own scripts fit the constants to them. Outside our DFT code they also relax the atoms, and they correct VASP's stress for its cutoff.", "caveats": ["The ground state's runs didn't search the filling of the open d or f shell, so a state of lower energy, perhaps with a gap, may have been missed."]}, "notes": ["VASP strained the relaxed crystal, in optB88-vdW."], "values": {"bulk_modulus_in_GPa": 186, "shear_modulus_in_GPa": 105, "Young's_modulus_in_GPa": 265}, "structure": {"cell": {"a": 3.913}, "sites": [["Eu", "1a", 0, 0, 0], ["Ti", "1b", 0.5, 0.5, 0.5], ["O", "3c", 0, 0.5, 0.5]], "relaxed_in": "optB88-vdW", "starting_structure": "a measured one from the Crystallography Open Database"}, "notes_on_the_results": {"notes": ["Elastic constants in GPa (atoms relaxed under strains of about 2%): C₁₁ = 346, C₁₂ = 106, C₄₄ = 96.1.", "A polycrystal, by Hill's mean: bulk modulus 186 GPa, shear modulus 105 GPa, Young's modulus 265 GPa, Poisson's ratio 0.26."]}, "run_times": {"this_calculation": ["The learned potential PET-OMat, finite-difference Hessian to precondition DFT's relaxation, 3 runs (10 atoms): 1 s each on 4 vCPUs (Intel Xeon), summing to 3 s.", "VASP, optB88-vdW relaxation in a fixed cell for the elastic constants, 3 runs (10 atoms, 11×11×11 k-mesh, spin-polarised, 1 step): 4.3 to 12 min each on 16 vCPUs (Intel Xeon), summing to 28 min.", "Together these used 7.5 vCPU-hours."]}}